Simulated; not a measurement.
{"formula": "MgPd2Te", "space_group": "P4/mmm", "property": "plasma frequency and Fermi velocity", "method": {"name": "r²SCAN", "program": "The DFT code and BoltzTraP2 26.3.1", "known_error": "In our tests on 28 metals, its plasma frequencies missed the measured ones by 13% in the median and were mostly too high, most of all in the magnets Fe and FeSn, at 1.7 and 2.6 times the measured."}, "notes": ["BoltzTraP2 interpolated the bands from 648 irreducible k-points. The sums over the Fermi surface are at 300 K, without spin–orbit coupling. The plasma frequency is Drude's, unscreened. All electrons are taken to have one mean free path λ, which isn't calculated. Correlations that make electrons heavier are left out."], "values": {"plasma_frequency_eV": 6.05, "rms_fermi_velocity_1e5_m_per_s": 9.06, "resistivity_times_mean_free_path_1e-16_ohm_m2": 12.5, "lowest_plasma_frequency_eV": 5.59, "highest_plasma_frequency_eV": 6.88, "resistivity_times_mean_free_path_along_best_axis_1e-16_ohm_m2": 9.93, "resistivity_times_mean_free_path_along_worst_axis_1e-16_ohm_m2": 14.3}, "structure": {"cell": {"a": 4.278, "c": 3.852}, "sites": [["Mg", "1a", 0, 0, 0], ["Pd", "2e", 0, 0.5, 0.5], ["Te", "1c", 0.5, 0.5, 0]], "relaxed_in": "r²SCAN", "starting_structure": "a calculated one from the Alexandria database"}, "ground_state": {"method": "r²SCAN", "program": "dft", "energy_above_hull_meV_per_atom": 148, "magnetic_order": "none"}, "notes_on_the_results": {"notes": ["The plasma frequency is 5.59 eV in the ab plane and 6.88 along c, with a root mean square of 6.05. On their own k-mesh, these sums have 0.30 states per eV and atom at the Fermi level.", "The resistivity times λ is 14.3 × 10⁻¹⁶ Ω m² in the ab plane and 9.93 along c, with a harmonic mean of 12.5."]}, "run_times": {"this_property": ["r²SCAN single point with band energies, 5 runs (4 atoms, 600 k-points): from 10 s (bands at 112 k-points) to 18 s (bands at 648 k-points) on 4 vCPUs (Intel Xeon), summing to 69 s.", "BoltzTraP2, band interpolation and Boltzmann transport, 3 runs (4 atoms, 3 bands): from 10 s (112 irreducible k-points) to 13 s (648 irreducible k-points) on 4 vCPUs (AMD EPYC), summing to 34 s.", "Together these used 6.9 vCPU-minutes."]}}